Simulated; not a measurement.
{"formula": "RbTiIBr4", "space_group": "C2/m", "property": "Bader charges", "method": {"name": "r²SCAN+rVV10, with Bader's analysis of the density", "program": "our DFT code", "known_error": "In our tests on over 100 crystals, our DFT code's and VASP's mean charges of an element differed by 0.01 e in the median, and by about 0.3 e at most, in perchlorates, where our DFT code's match a calculation with all the electrons."}, "notes": ["Sites are numbered by element in the order of the structure's list, and are given only where an element's atoms differ by 0.05 e or more.", "A Bader charge is not an oxidation state: in a salt it's usually smaller, and in an alloy it also counts how the atoms share the space.", "Our own script averages the atoms' charges, and gives any maximum of the density on a bond between two like atoms of a non-metal or metalloid to those atoms.", "The values leave out spin–orbit coupling.", "The remaining notes are on the crystal's structure and ground state.", "The gap of a halide in r²SCAN+rVV10 is typically 25 to 35% too narrow, by our tests."], "caution": "The crystal's structure or ground state is in some doubt; see the notes after the results.", "values": {"mean_charges_e": {"Rb": 0.86, "Ti": 1.88, "I": -0.57, "Br": -0.54}, "charges_of_unlike_sites_e": {"Br1": -0.6, "Br2": -0.55, "Br3": -0.51}, "mean_basin_volumes_Å3": {"Rb": 29.9, "Ti": 10.1, "I": 51.1, "Br": 39.3}}, "structure": {"cell": {"a": 16.63, "b": 7.658, "c": 9.512, "beta": 116.35}, "sites": [["Rb", "4i", 0.1716, 0, 0.2758], ["Ti", "4i", 0.1778, 0, 0.7613], ["I", "4i", 0.3311, 0, 0.7079], ["Br", "4i", 0.0561, 0, 0.8446], ["Br", "4i", 0.2853, 0, 0.0336], ["Br", "8j", 0.1223, 0.2496, 0.5992]], "relaxed_in": "r²SCAN+rVV10", "starting_structure": "a calculated one from the Alexandria database"}, "ground_state": {"method": "r²SCAN+rVV10", "program": "our DFT code", "energy_above_hull_meV_per_atom": 82, "magnetic_order": "none"}, "notes_on_the_results": {"notes": ["The basins leave out 9% of the cell, where the density is under 0.001 electrons per bohr³.", "The remaining notes are on the crystal's structure and ground state.", "The crystal's relaxation moved far from the starting structure."]}, "run_times": {"this_property": ["Our DFT code, r²SCAN+rVV10 single point with Bader charges (14 atoms, 72 k-points): 21 s on 16 vCPUs (Intel Xeon)."]}}